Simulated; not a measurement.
{"formula": "C6H7N3", "space_group": "P2_1/c", "property": "electric field gradients and quadrupole couplings", "method": {"name": "r²SCAN+rVV10", "program": "dft", "known_error": "In our tests on 74 crystals, 83 quadrupole couplings of various elements lay typically 10% from the measured ones, and within 25% four times in five, though small ones can be far off."}, "notes": ["The gradients are for atoms at rest. Vzz is the tensor's principal value of largest size. A coupling is the size of eQVzz/h, for the isotope's tabulated quadrupole moment Q (Stone, IAEA, INDC(NDS)-0833, 2021). A site's number counts its element's sites in the structure's order.", "Our tests had no ²H, and no ¹⁴N in a molecule. Where water or a CH₃, NH₃ or NH₄ group turns, a measured coupling is an average, and can be far smaller.", "The remaining notes are on the crystal's structure and ground state.", "In a crystal of molecules, the gap in r²SCAN+rVV10 was typically 35 to 45% narrower than by G₀W₀ in our tests."], "structure": {"cell": {"a": 3.814, "b": 15.291, "c": 10.613, "beta": 95.24}, "sites": [["C", "4e", 0.048, 0.1999, 0.3662], ["C", "4e", 0.1431, 0.1063, 0.8696], ["C", "4e", 0.1087, 0.5353, 0.829], ["C", "4e", 0.1471, 0.7268, 0.2463], ["C", "4e", 0.1765, 0.6897, 0.7999], ["C", "4e", 0.324, 0.6585, 0.3151], ["H", "4e", 0.0356, 0.6133, 0.5562], ["H", "4e", 0.1424, 0.009, 0.6465], ["H", "4e", 0.263, 0.0418, 0.8778], ["H", "4e", 0.2341, 0.0135, 0.2729], ["H", "4e", 0.3478, 0.1559, 0.8834], ["H", "4e", 0.2735, 0.55, 0.9156], ["H", "4e", 0.3304, 0.6857, 0.8908], ["N", "4e", 0.0485, 0.6151, 0.7551], ["N", "4e", 0.206, 0.1709, 0.4554], ["N", "4e", 0.4715, 0.6017, 0.3698]], "relaxed_in": "r²SCAN+rVV10", "starting_structure": "a measured one from the Crystallography Open Database"}, "values": {"sites": {"C1": {"Vzz_1e21_V_per_m2": -3.45, "asymmetry": 0.07}, "C2": {"Vzz_1e21_V_per_m2": 3.64, "asymmetry": 0.19}, "C3": {"Vzz_1e21_V_per_m2": 3.58, "asymmetry": 0.12}, "C4": {"Vzz_1e21_V_per_m2": -2.84, "asymmetry": 0.57}, "C5": {"Vzz_1e21_V_per_m2": 3.37, "asymmetry": 0.79}, "C6": {"Vzz_1e21_V_per_m2": -3.47, "asymmetry": 0.04}, "H1": {"Vzz_1e21_V_per_m2": 2.69, "asymmetry": 0.07, "isotope": "2H", "quadrupole_coupling_size_MHz": 0.186, "highest_NQR_line_MHz": 0.143}, "H2": {"Vzz_1e21_V_per_m2": 2.76, "asymmetry": 0.08, "isotope": "2H", "quadrupole_coupling_size_MHz": 0.191, "highest_NQR_line_MHz": 0.147}, "H3": {"Vzz_1e21_V_per_m2": 2.66, "asymmetry": 0.09, "isotope": "2H", "quadrupole_coupling_size_MHz": 0.184, "highest_NQR_line_MHz": 0.142}, "H4": {"Vzz_1e21_V_per_m2": 2.62, "asymmetry": 0.07, "isotope": "2H", "quadrupole_coupling_size_MHz": 0.181, "highest_NQR_line_MHz": 0.139}, "H5": {"Vzz_1e21_V_per_m2": 2.78, "asymmetry": 0.07, "isotope": "2H", "quadrupole_coupling_size_MHz": 0.192, "highest_NQR_line_MHz": 0.148}, "H6": {"Vzz_1e21_V_per_m2": 2.75, "asymmetry": 0.09, "isotope": "2H", "quadrupole_coupling_size_MHz": 0.19, "highest_NQR_line_MHz": 0.147}, "H7": {"Vzz_1e21_V_per_m2": 2.59, "asymmetry": 0.12, "isotope": "2H", "quadrupole_coupling_size_MHz": 0.179, "highest_NQR_line_MHz": 0.139}, "N1": {"Vzz_1e21_V_per_m2": -6.53, "asymmetry": 0.05, "Vzz_axis": "at 89° to its shortest bond (to C)", "isotope": "14N", "quadrupole_coupling_size_MHz": 3.23, "highest_NQR_line_MHz": 2.46}, "N2": {"Vzz_1e21_V_per_m2": -7.0, "asymmetry": 0.57, "Vzz_axis": "towards a neighbouring C", "isotope": "14N", "quadrupole_coupling_size_MHz": 3.46, "highest_NQR_line_MHz": 3.09}, "N3": {"Vzz_1e21_V_per_m2": -7.19, "asymmetry": 0.63, "Vzz_axis": "towards a neighbouring C", "isotope": "14N", "quadrupole_coupling_size_MHz": 3.55, "highest_NQR_line_MHz": 3.22}}}, "ground_state": {"method": "r²SCAN+rVV10", "program": "dft", "energy_above_hull_meV_per_atom": 278, "magnetic_order": "none"}, "notes_on_the_results": {"notes": ["By Löwdin's projections, N1's p orbital along the axis of Vzz holds 1.49 electrons, and the two across it 1.18 each on average; N2's p orbital along the axis of Vzz holds 1.49 electrons, and the two across it 1.14 each on average; N3's p orbital along the axis of Vzz holds 1.48 electrons, and the two across it 1.14 each on average. These counts move charge from anions to cations, so they compare only between sites with like neighbours, and to about 0.03 electron. In our tests such counts followed large changes of a gradient, but not always those of about 10%.", "The remaining notes are on the crystal's structure and ground state.", "Its volume ends 9% smaller than in the measured structure from which it began. The calculation leaves out thermal and zero-point expansion."]}, "run_times": {"this_property": ["r²SCAN+rVV10 single point with electric field gradients (64 atoms, 72 k-points): 20 s on 16 vCPUs (AMD EPYC).", "r²SCAN+rVV10 single point (64 atoms, 72 k-points): 39 s on 16 vCPUs (Intel Xeon).", "Together these used 16 vCPU-minutes."]}}